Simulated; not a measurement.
{"formula": "KCu2OsBr8", "space_group": "P-1", "property": "band gap", "method": {"name": "HSE06, without phonons or spin–orbit coupling", "program": "dft", "known_error": "In our one test on a magnet of a 4d or 5d metal HSE06's gap was about 2 eV wider than the measured one, and in 44 magnetic insulators of 3d metals it missed by 0.7 eV on average."}, "notes": ["Whether the gap is direct is judged in the zone of the magnetic cell, which is twice as large as the crystal's primitive cell and folds its bands.", "Spin–orbit coupling, which is left out, may change this gap.", "The remaining notes are on the crystal's structure and ground state.", "r²SCAN binds monovalent Cu in halides too weakly against divalent Cu and the metal, by 0.3 to 0.5 eV for each Cu atom in our tests against measurement. So it makes the real CuCl, CuBr and CuI unstable, and halides with less Cu too stable.", "The magnetic orders were compared without spin–orbit coupling, which is strong on Os, and can change which is lowest.", "r²SCAN+rVV10 can choose the wrong magnetic order, or give one to a crystal that really has none."], "caution": "The crystal's structure or ground state is in some doubt; see the notes after the results.", "structure": {"cell": {"a": 6.466, "b": 6.832, "c": 8.882, "alpha": 115.42, "beta": 95.34, "gamma": 95.3}, "sites": [["K", "1a", 0, 0, 0], ["Cu", "2i", 0.3674, 0.3573, 0.8293], ["Os", "1b", 0, 0, 0.5], ["Br", "2i", 0.0443, 0.7081, 0.2142], ["Br", "2i", 0.1637, 0.7895, 0.6299], ["Br", "2i", 0.3471, 0.2184, 0.5315], ["Br", "2i", 0.5169, 0.7362, 0.954]], "relaxed_in": "r²SCAN+rVV10", "starting_structure": "a calculated one from the Alexandria database"}, "values": {"band_gap_eV": 0.88, "gap_type": "direct", "least_direct_gap_eV": 0.88, "band_gap_with_spin_orbit_eV": null}, "ground_state": {"method": "r²SCAN+rVV10", "program": "dft", "energy_above_hull_meV_per_atom": 58, "band_gap_eV": 0.27, "band_gap_with_spin_orbit_eV": 0.24, "magnetic_order": "antiferromagnetic"}, "notes_on_the_results": {"notes": ["HSE06 with spin–orbit coupling isn't set up here for magnets. The change that the coupling makes in r²SCAN+rVV10 would leave a gap of 0.85 eV, but what it does to this partly filled shell there needn't hold in HSE06.", "The remaining notes are on the crystal's structure and ground state.", "The crystal's relaxation moved far from the starting structure.", "The crystal's strongest bonds, judged by their lengths, formed layers before its relaxation, and now form a three-dimensional network."]}, "run_times": {"this_property": ["HSE06 single point with band energies, 3 runs (24 atoms, 18 k-points, bands at 7 k-points, spin-polarised): 62 to 89 s each on 32 vCPUs (Intel Xeon), summing to 3.6 min.", "PBEsol+U single point, 6 runs (24 atoms, 8 k-points, spin-polarised): 18 to 32 s each on 4 vCPUs (Intel Xeon), summing to 2.9 min.", "PBEsol+U search for the lowest filling of the orbitals (24 atoms, 8 k-points, spin-polarised, light settings): 4.2 min on 4 vCPUs (Intel Xeon).", "Together these used 2.4 vCPU-hours."]}}